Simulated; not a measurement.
{"formula": "K3YBi2Se6", "space_group": "C2/m", "property": "refractive index and optical absorption", "method": {"name": "r²SCAN with spin–orbit coupling, by independent particles, with the shift that would give HSE06's gap without the coupling, and without excitons, local fields or phonons", "program": "dft", "known_error": "In our tests it missed 15 measured gaps of compounds of Tl, Pb or Bi by 0.4 eV on average, mostly too low, and eight refractive indices were 4% too high."}, "notes": ["Each transition is smeared by 0.1 eV, which limits how well an onset is placed.", "The remaining notes are on the crystal's structure and ground state.", "Without spin–orbit coupling, the gap in r²SCAN+rVV10 of a compound of Pb, Bi or Po can be far wider than the real one, as it is in PbTe and Bi₂Te₃.", "With spin–orbit coupling a gap in r²SCAN+rVV10 is usually too narrow, so it needn't be nearer the real one than the gap without."], "caution": "Some of these results are doubtful; see the notes after them.", "structure": {"cell": {"a": 7.348, "b": 12.722, "c": 7.962, "beta": 107.9}, "sites": [["K", "2a", 0, 0, 0], ["K", "4g", 0, 0.3303, 0], ["Y", "2d", 0, 0.5, 0.5], ["Bi", "4h", 0, 0.1663, 0.5], ["Se", "4i", 0.2445, 0, 0.7134], ["Se", "8j", 0.2341, 0.3367, 0.7123]], "relaxed_in": "r²SCAN+rVV10", "starting_structure": "a calculated one from the Alexandria database"}, "values": {"refractive_index_at_long_wavelengths": 2.82, "electronic_permittivity": 7.93, "refractive_index_at_589_nm": 3.69, "refractive_index_at_589_nm_by_polarisation": {"perpendicular to the ab plane": 3.09, "along a": 3.95, "along b": 3.95}, "birefringence_at_long_wavelengths": 0.322, "birefringence_at_589_nm": 0.863, "abbe_number": null, "onset_of_direct_absorption_at_1_per_μm_eV": 2.11, "onset_above_band_gap_eV": 0.22, "onset_of_direct_absorption_at_10_per_μm_eV": 2.23, "direct_absorption_at_589_nm_per_μm": 0.88, "efficiency_of_an_ideal_solar_cell_0.5_μm_thick_by_direct_absorption_percent": 18.8}, "ground_state": {"method": "r²SCAN+rVV10", "program": "dft", "energy_above_hull_meV_per_atom": 0, "magnetic_order": "none"}, "notes_on_the_results": {"notes": ["Every transition is moved up by 0.27 eV, which without the coupling would make the least direct gap 2.56 eV, as in HSE06. The coupling narrows r²SCAN's least direct gap by 0.59 eV, to 1.71 eV, which the shift makes 1.98 eV. It narrows r²SCAN's band gap by 0.59 eV, and the same change turns the 2.48 eV in HSE06 into 1.89 eV.", "The absorption at 589 nm is rough: near that height above the edge, a sum on this k-mesh without the coupling is up to 180% off the converged absorption. The absorption that is given below without the coupling is the converged one.", "The polarisations' onsets lie close together: their spread, from where one reaches 1 per μm to where all do, is 0.05 eV.", "Up to 9 eV, the mean ε₂, smoothed by 0.1 eV, has peaks of 7.5 at 2.4 eV, 10 at 3.3 eV, 10 at 4.9 eV and 5.6 at 6.6 eV.", "Light of 589 nm lies above the direct gap, so the index there is the real part of a complex one, which we haven't tested and which can change fast with the wavelength. The mean index doesn't rise from 656 nm to 486, where it is 3.31 and 3.08, so it has no Abbe number.", "Sunlight (AM1.5G) offers 17.2 mA/cm² above the band gap of 1.89 eV, of which a film 500 nm thick on a mirror, with no reflection at its front, absorbs 12.9 by direct transitions. With only the radiative loss of a perfect absorber with that gap, a film's efficiency would be 18.8%.", "Without the coupling, by the same functional and shift, absorption would reach 1 per μm at 2.87 eV, which is 0.39 eV above its band gap of 2.48 eV; the index at 589 nm would be 3.04; a film's efficiency would be 5.8%."]}, "run_times": {"this_property": ["r²SCAN single point, 2 runs (12 atoms): 11 s (3×3×3 k-mesh) and 32 s (5×5×5 k-mesh) on 4 vCPUs (Intel Xeon).", "r²SCAN single point with band energies (12 atoms, 3×3×3 k-mesh, bands at 70 k-points): 16 s on 16 vCPUs (Intel Xeon).", "r²SCAN single point with band energies (12 atoms, 3×3×3 k-mesh, bands at 32 k-points): 34 s on 4 vCPUs (Intel Xeon).", "HSE06 single point with band energies (12 atoms, 3×3×3 k-mesh, bands at 6 k-points): 14 s on 16 vCPUs (AMD EPYC).", "r²SCAN+SOC single point with band energies (12 atoms, 3×3×3 k-mesh, with a search for the band edges over many further k-points): 21 s on 16 vCPUs (Intel Xeon).", "r²SCAN+SOC single point with independent-particle optics (12 atoms, 100 k-points, 800-point k-mesh for the optics, 300 bands): 12 min on 16 vCPUs (Intel Xeon).", "r²SCAN single point with independent-particle optics (12 atoms, 100 k-points, 800-point k-mesh for the optics, 150 bands): 36 s on 16 vCPUs (AMD EPYC).", "r²SCAN single point with independent-particle optics (12 atoms, 48 k-points, 150 bands, k·p interpolation between the k-points): 1.8 min on 4 vCPUs (Intel Xeon).", "Together these used 3.8 vCPU-hours."]}}